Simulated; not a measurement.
{"formula": "TaMnRuSn", "space_group": "F-43m", "property": "lattice thermal conductivity", "of": {"temperature_K": 600}, "method": {"name": "the phonons' Boltzmann equation with three-phonon, four-phonon and isotope scattering, and wave-like tunnelling between branches, on forces from r²SCAN", "program": "The DFT code, phono3py 4.13 and FourPhonon 1.3, with our own scripts for the force constants", "known_error": "In our test of r²SCAN near 300 K on 44 crystals that are bonded in three dimensions, it lay typically 13% above single crystals' measured values and 50% above polycrystals', and one in ten was off by a factor of 2."}, "notes": ["The crystal is taken as perfectly ordered, and any mixing of its elements on one kind of site, as in a solid solution, would usually lower the conductivity, and greatly if their masses differ widely.", "The conductivity is a mean over directions, for the perfect lattice as it is at 0 K, whether or not that survives to this temperature.", "The force constants were fitted to the forces in 84 randomly displaced supercells, without the long-range forces of Born charges, for which the crystal's gap in r²SCAN is too narrow.", "The strongest bonds set the cubic forces' share, which says little of a loosely held atom.", "The carriers' medians are weighted by the heat that each mode carries, and that of the free path needn't be the product of the other two. These medians follow whichever modes still carry the heat, so more scattering can raise them.", "Branches are counted from the lowest at each wavevector.", "The phonons' mesh has 3,375 wavevectors, and a listed mode's share of the heat is that of all its equivalent wavevectors together. The modes nearest Γ also stand for the longer waves that the mesh misses, so their shares, and those of the lowest frequencies, depend on the mesh.", "Tunnelling between branches is in the conductivity, and is left out of the shares of the heat and of the medians.", "The grains' walls are taken to scatter every phonon.", "Wavevectors q are in the reciprocal axes of the conventional cell.", "The values leave out spin–orbit coupling.", "The remaining notes are on the crystal's structure and ground state.", "In an intermetallic compound, boride, carbide or silicide of a transition metal, the gap in r²SCAN can be too wide as well as too narrow."], "values": {"conductivity_W_per_m_K": 9.2, "isotopically_pure_conductivity_W_per_m_K": 9.4, "conductivity_in_100_nm_grains_W_per_m_K": 6.8, "frequency_below_which_heat_is_carried_in_100_nm_grains_cm-1": {"50%": 107, "90%": 207}, "percent_of_heat_by_the_lowest_three_branches_in_100_nm_grains": 66, "lattice_thermal_diffusivity_mm2_per_s": 3.4, "isochoric_heat_capacity_MJ_per_m3_K": 2.68, "heat_carriers": {"median_free_path_nm": 19, "median_speed_km_per_s": 2.6, "median_lifetime_ps": 6.8, "percent_of_heat_capacity_that_carries_half_the_heat": 3.1}, "frequency_below_which_heat_is_carried_cm-1": {"50%": 94, "90%": 199}, "percent_of_heat_by_frequency_cm-1": {"0 to 25": 6, "25 to 50": 17, "50 to 75": 14, "75 to 100": 19, "100 to 125": 14, "125 to 150": 6, "150 to 175": 10, "175 to 200": 5, "200 to 225": 6, "over 225": 4}, "percent_of_heat_by_branch": {"1": 22, "2": 22, "3": 28, "4": 2, "5": 6, "6": 9, "7 to 12": 11}, "modes_that_carry_the_most_heat": [{"branch": 3, "at": "q = (1/15, 1/15, 1/15)", "equivalent_wavevectors": 8, "frequency_cm-1": 35, "speed_km_per_s": 5.6, "lifetime_ps": 44, "percent_of_heat": 4.4}, {"branch": 3, "at": "q = (2/15, 0, 0)", "equivalent_wavevectors": 6, "frequency_cm-1": 40, "speed_km_per_s": 5.5, "lifetime_ps": 49, "percent_of_heat": 3.3}, {"branch": 3, "at": "q = (1/5, 1/15, 1/15)", "equivalent_wavevectors": 24, "frequency_cm-1": 66, "speed_km_per_s": 5.3, "lifetime_ps": 14, "percent_of_heat": 2.8}, {"branch": 2, "at": "q = (1/15, 1/15, 1/15)", "equivalent_wavevectors": 8, "frequency_cm-1": 20, "speed_km_per_s": 3.1, "lifetime_ps": 68, "percent_of_heat": 2.2}, {"branch": 1, "at": "q = (1/15, 1/15, 1/15)", "equivalent_wavevectors": 8, "frequency_cm-1": 20, "speed_km_per_s": 3.1, "lifetime_ps": 68, "percent_of_heat": 2.2}, {"branch": 3, "at": "q = (2/15, 2/15, 0)", "equivalent_wavevectors": 12, "frequency_cm-1": 57, "speed_km_per_s": 5.4, "lifetime_ps": 18, "percent_of_heat": 2.0}, {"branch": 3, "at": "q = (1/3, 1/5, 1/15)", "equivalent_wavevectors": 48, "frequency_cm-1": 112, "speed_km_per_s": 4.5, "lifetime_ps": 6.4, "percent_of_heat": 1.5}, {"branch": 3, "at": "q = (4/15, 2/15, 0)", "equivalent_wavevectors": 24, "frequency_cm-1": 87, "speed_km_per_s": 5.0, "lifetime_ps": 9.7, "percent_of_heat": 1.5}], "heat_capacity_weighted_anharmonic_linewidth_percent_of_frequency": 0.91, "cubic_forces_at_classical_thermal_displacements_percent_of_harmonic": 15, "four_phonon_percent_of_heat_carrying_phonons_scattering": 7, "tunnelling_percent_of_conductivity": 1}, "structure": {"cell": {"a": 6.237}, "sites": [["Ta", "4a", 0, 0, 0], ["Mn", "4c", 0.25, 0.25, 0.25], ["Ru", "4d", 0.75, 0.75, 0.75], ["Sn", "4b", 0.5, 0.5, 0.5]], "relaxed_in": "r²SCAN", "starting_structure": "a calculated one from the Open Quantum Materials Database"}, "ground_state": {"method": "r²SCAN", "program": "dft", "energy_above_hull_meV_per_atom": 93, "magnetic_order": "none"}, "notes_on_the_results": {"notes": ["The conductivity would be 9% higher without four-phonon scattering, and 4% lower in the relaxation-time approximation.", "Our own correction for the longest sound waves, which phono3py's mesh samples poorly, gives 7% of the conductivity.", "By the fitted force constants, the lowest optical mode at Γ is 153 cm⁻¹, with 60% of its kinetic energy on Ta, 21% on Sn and 12% on Ru; and the lowest mode of the waves that double the cell, at L, is 112 cm⁻¹, moving the atoms mostly across the wavevector, with 71% of its kinetic energy on Ta, 17% on Ru and 12% on Sn. A mode can be low because its atoms are heavy, so these shares needn't show which atom is held most loosely.", "A separate calculation of its harmonic spectrum, by frozen waves, found no imaginary mode at its own wavevectors."]}, "run_times": {"this_property": ["Drawing of randomly displaced supercells: 1 s on 4 vCPUs (AMD EPYC).", "r²SCAN single point, 80 runs: from 8 s (16 atoms, 96 k-points) to 74 s (32 atoms, 90 k-points) on 16 vCPUs, summing to 28 min.", "r²SCAN single point, 8 runs (16 atoms): from 17 s (4×4×4 k-mesh) to 24 s (72 k-points) on 4 vCPUs, summing to 2.7 min.", "phono3py and FourPhonon, phonon Boltzmann transport with three-phonon scattering and randomly sampled four-phonon processes, after a fit of force constants to given forces (4 atoms, 3,375 three-phonon q-points): 87 s on 16 vCPUs (Intel Xeon).", "Together these used 8.1 vCPU-hours."]}}